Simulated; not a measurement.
{"step": "NH2N* → NHN* + H*", "face": "Ir(211)", "about": "Part of a network of reactions for the thermal atomic layer deposition of Ir on itself. The slab was cut from the crystal at rev-vdW-DF2's lattice (a = 3.859 Å), and is 8.5 Å thick, with its lowest 50% of atoms held. It has (111) terraces three atoms wide, between (100) steps. In rev-vdW-DF2's tests of this slab with Cl, CO and an adatom, a finer k-mesh than the energies' moved an energy of adsorption by up to 0.008 eV (0.4%), a wider cell (where the site was the same) by 0.009 eV (0.5%), and more held layers by 0.02 eV (1.2%), where the percentages are of those energies' mean size.", "method": "Plane-wave PAW DFT in our DFT code. rev-vdW-DF2 made the structures and vibrations, from starts that learned potentials proposed, and r²SCAN+rVV10, optB88-vdW and RPBE are single points on those structures. optB88-vdW is close kin to rev-vdW-DF2, so their agreement shows little, and RPBE has no dispersion, so it binds large fragments too weakly. A star marks what is adsorbed. Each fragment is alone in its cell on a clean face, where a film that grows is crowded and rough. Energies are electronic, with no zero-point energy unless they say so. The slab is Ir72, with its lowest 36 atoms held, in a cell of 1.09 nm² by 25 Å, with a dipole correction. Its k-mesh is 2×2 shifted for structures and 3×3 shifted for energies, which are extrapolated from a Gaussian smearing of 0.2 eV. Each energy had a search for lower electronic states. rev-vdW-DF2's also tested for a magnet, and the other methods have spin only where it found one. Wavenumbers are with the slab held still, so by the reduced mass the stretch of a bond to one of its atoms is too low, by up to about half where that atom is much the lighter. Reactants and products are each at their lowest found, and apart, from runs that aren't among those timed here. Atoms count as bonded within 1.22 times the sum of their covalent radii plus 0.1 Å, and hollows of different stacking aren't told apart.", "search": "The learned potential PET-MAD began 18 scans and 40 guesses with the bonds half made, and refined the lowest, which it also tried at 24 other places. Another learned potential climbed from 32 copies of the lowest tops. DFT tried 2 of the lowest paths, and a lower one may exist. Moves between sites and conformers are taken to be faster than the step. One calculator jumped between all these structures, which is the likely cause of any warning on its trajectory's energy.", "known_errors": ["Against 15 barriers of small molecules on Ru, Rh, Ir and NiAl, derived from measurements (three are those of functionals that match molecular beams, one of them RPBE), the mean absolute error was 0.41 eV (46% of the mean size) in rev-vdW-DF2, 0.50 (55%) in r²SCAN+rVV10, 0.35 (39%) in optB88-vdW and 0.16 (18%) in RPBE. On average rev-vdW-DF2 put the 7 from the gas 0.56 eV (77%) too low, the 5 splittings on the surface 0.29 eV (31%) too low and the 3 recombinations 0.28 eV (22%) too high. In rev-vdW-DF2, 29 differences between them of over 0.2 eV (0.87 on average) were 58% off, and 86% had the right sign. So rev-vdW-DF2 missed our pass mark (0.2 eV and 25%, with differences under 50% off and 85% right in sign). RPBE met it. Trends between faces are barely tested. No measured case had a halogen, a precursor or a large ligand, or was on Mo or a silicide.", "A random 162 steps were searched again on PET-MAD alone, about three times as hard and from another seed. In rev-vdW-DF2 its top was over 0.1 eV lower (about 14% of a typical barrier) in 24, and that much higher in 11. Only 10 of the lower ones were converged saddles that lead to the products, and those were at most 0.5 eV lower.", "As a test of the program alone, VASP made r²SCAN+rVV10 single points on the same structures for 1099 steps of smaller fragments without spin. Its barriers differed from our DFT code's by a mean 0.004 eV (0.6% of their mean size), and by at most 0.03."], "outcome": "The top is a saddle that was converged on DFT's forces, with a negative curvature along its mode. DFT relaxations from its two sides gave the structures before and after it. Those could stop at 0.05 eV/Å, so either may be a shelf and no true minimum.", "top_above_the_reactants_eV": {"rev-vdW-DF2": 0.8, "r²SCAN+rVV10": 0.84, "optB88-vdW": 0.82, "RPBE": 0.95, "range": "0.15 eV, 18% of their mean size (0.04 eV without RPBE)"}, "reaction_energy_eV": {"rev-vdW-DF2": -0.35, "r²SCAN+rVV10": -0.43, "optB88-vdW": -0.34, "RPBE": -0.36, "range": "0.09 eV, 24% of their mean size (0.09 eV without RPBE)", "signs": "agree"}, "rates": {"about": "By transition-state theory, at kT/h over the highest in free energy of the top and the two sides, with no tunnelling, diffusion or count of equivalent paths. Where two fragments meet, a constant is per site, and is to be multiplied by both coverages. The adsorbate's atoms vibrate harmonically on a rigid slab, with imaginary modes and those under 50 cm⁻¹ raised to that, which understates the entropy of what is loosely bound.", "°C": [200, 300, 400], "forward": {"rev-vdW-DF2_zero_point_change_to_the_top_eV": -0.2, "rev-vdW-DF2_prefactor_over_the_top_at_300_°C_per_s": "1.6e+12", "log10_rate_constant_per_s": {"rev-vdW-DF2": [5.8, 6.9, 7.7], "r²SCAN+rVV10": [5.3, 6.6, 7.4], "optB88-vdW": [5.6, 6.7, 7.6], "RPBE": [4.1, 5.6, 6.6], "range": [1.7, 1.3, 1.1], "range_without_RPBE": [0.5, 0.3, 0.3]}}, "backward": {"rev-vdW-DF2_zero_point_change_to_the_top_eV": -0.05, "rev-vdW-DF2_prefactor_over_the_top_at_300_°C_per_s": "4.4e+12", "log10_rate_constant_per_s": {"rev-vdW-DF2": [0.9, 3.0, 4.5], "r²SCAN+rVV10": [-0.3, 2.0, 3.6], "optB88-vdW": [0.8, 2.9, 4.4], "RPBE": [-0.8, 1.6, 3.3], "range": [1.7, 1.4, 1.2], "range_without_RPBE": [1.2, 1.0, 0.9]}}}, "in_rev-vdW-DF2": {"apart": {"NH2N*": "N to 2 Ir", "H*": "H to 2 Ir", "NHN*": "N to 1 Ir (×2)"}, "along_the_path": {"before": {"eV_against_the_top_on_the_structures_mesh": -0.79, "parting_N2–H4_Å": 1.02, "bonded": "N to 2 Ir"}, "top": {"eV_against_the_top_on_the_structures_mesh": 0.0, "parting_N2–H4_Å": 1.47, "bonded": "N to 2 Ir; H to 1 Ir"}, "after": {"eV_against_the_top_on_the_structures_mesh": -0.48, "parting_N2–H4_Å": 3.52, "bonded": "N to 2 Ir; H to 1 Ir"}}, "at_the_top": {"bonds_to_the_slab_Å": {"N1–Ir(s)": [1.99, 2.0], "H4–Ir(s)": [1.8]}, "own_bonds_Å": {"N1–N2": 1.28, "N2–H3": 1.04}, "bader_charge_e": -0.34, "bader_charges_e": {"N1": -0.46, "N2": -0.4, "H3": 0.38, "H4": 0.14}, "work_function_eV": {"clean": 5.53, "with_it": 5.36}, "d_band_centre_of_the_bonded_atoms_when_clean_eV": -2.03, "largest_move_of_a_slab_atom_Å": 0.13, "wavenumbers_cm-1": "1042i 199 248 386 423 463 627 833 930 1259 1384 3226", "structure_Å": "N1 0.00 0.00 1.11; N2 0.72 0.90 1.67; H3 0.13 1.68 2.02; H4 1.58 1.60 0.72; Ir(s) -1.70 0.10 0.07; Ir(s) 0.46 -1.63 0.07; Ir(s) 2.18 2.63 -0.63"}}, "run_times": ["a search for a fragment's poses with the learned potential PET-MAD (76 atoms): 153 s on 16 vCPUs (AMD EPYC).", "a search for a step's saddles with the learned potential PET-MAD (76 atoms): 577 s on 16 vCPUs (AMD EPYC).", "rev-vdW-DF2 search for a saddle and its ends in our DFT code, with the learned potential PET-MAD choosing the steps (76 atoms): 801 s on 16 vCPUs (AMD EPYC).", "rev-vdW-DF2 relaxation of a slab in our DFT code (72 atoms): 37 s on 16 vCPUs (AMD EPYC).", "rev-vdW-DF2 single point on a slab in our DFT code, with a search for lower electronic states, 3 runs (72 to 76 atoms): 23 to 430 s each on 16 vCPUs (AMD EPYC, Intel Xeon).", "r²SCAN+rVV10 single point on a slab in our DFT code, with a search for lower electronic states, 2 runs (72 to 76 atoms): 120 to 147 s each on 16 vCPUs (AMD EPYC).", "optB88-vdW single point on a slab in our DFT code, with a search for lower electronic states, 2 runs (72 to 76 atoms): 48 to 66 s each on 16 vCPUs (AMD EPYC).", "RPBE single point on a slab in our DFT code, with a search for lower electronic states, 2 runs (72 to 76 atoms): 37 to 51 s each on 16 vCPUs (AMD EPYC).", "searches for saddles and their ends with a learned potential, and not DFT (76 atoms): 12 s on one shared H100.", "rev-vdW-DF2 force constants of an adsorbate by finite differences in our DFT code (76 atoms): 548 s on 16 vCPUs (AMD EPYC)."]}